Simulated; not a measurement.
{"series": "Knocking atoms off a monolayer of MoS₂, then modified (added Cl: 4 in the cell, or 2.9 per nm²), along the normal", "what_changes": "the kicked atoms", "about": "These values are gathered from the members' own records, and the series may have further members that aren't given here. A pair of members is compared in the methods that have both. The methods disagree on it if two put it in opposite orders, each by more than any stated margin, and it's otherwise too close to tell if one is within that margin. Signs are counted likewise. A percentage is null where the mean size is within the margin. Agreement between methods doesn't show that they're right.", "quantities": [{"quantity": "the least kick that takes it off, in eV", "methods_and_checks": ["Molecular dynamics in r²SCAN in VASP, on few k-points, with each threshold found to within 3%. Where surfaces are compared, each has one site, chosen for its few bonds to the host, and beside a foreign atom if any is. It needn't be the easiest site. A group's atoms all get the same velocity, and the threshold for a recoil of just one of them could be quite different. A sample was searched again in other functionals. Three thresholds in r²SCAN were checked against electron-beam damage. A threshold's largest part is the energy to free an atom, which was checked by 24 elements' cohesive energies, without zero-point or spin–orbit terms. In r²SCAN those are a mean of 0.36 eV (6%) off, and the differences between elements 0.51 eV (25%), of which 94% have the right sign. The three thresholds meet the marks that were set beforehand, and those differences miss theirs, of 20%. Neither check has a surface of this sort, so it's unchecked."], "members": [{"member": "Cl from atom 49, with 1 bond to Mo", "r²SCAN": 3.32}, {"member": "Cl from atom 50, with 2 bonds to Mo", "r²SCAN": 4.66}, {"member": "MoCl from atom 19, with 6 bonds to Mo and S", "note": "Mo₂Cl₄S₂ leaves. It probably has to squeeze past another atom. Its own record lists doubts.", "r²SCAN": 15.7}, {"member": "MoCl₃ from atom 31, with 2 bonds to S", "note": "MoCl₃S leaves.", "r²SCAN": 1.51}]}, {"quantity": "the frozen removal energy, in eV", "methods_and_checks": ["In VASP, on few k-points. The energy to take the kicked atoms far away with every atom frozen, theirs and the slab's, as single points on the r²SCAN structure. The slab and the free atoms are each neutral, and each the lowest that a few starting spins led to. The other methods start from r²SCAN's electronic states, and only rVV10 has long-range dispersion. Nothing relaxes, so it's more than a desorption energy. It can't be measured."], "members": [{"member": "Cl from atom 49, with 1 bond to Mo", "r²SCAN": 3.19, "r²SCAN+rVV10": 3.28, "PBEsol": 3.62, "RPBE": 2.98, "HSE06": 3.02}, {"member": "Cl from atom 50, with 2 bonds to Mo", "r²SCAN": 3.49, "r²SCAN+rVV10": 3.73, "PBEsol": 3.9, "RPBE": 2.8, "HSE06": 3.32}, {"member": "MoCl from atom 19, with 6 bonds to Mo and S", "note": "Its own record lists doubts.", "r²SCAN": 10.84, "r²SCAN+rVV10": 11.37, "PBEsol": 12.31, "RPBE": 9.6, "HSE06": 10.73}, {"member": "MoCl₃ from atom 31, with 2 bonds to S", "r²SCAN": 3.62, "r²SCAN+rVV10": 4.03, "PBEsol": 4.13, "RPBE": 2.86, "HSE06": 3.27}], "agreement": {"margin": 0.1, "all methods": {"on_each_member's_sign": {"agree": 4, "disagree": 0}, "on_each_pair's_order": {"agree": 3, "disagree": 2, "too_close_to_tell": 1}}, "r²SCAN+rVV10 against r²SCAN": {"on_each_member's_sign": {"agree": 4, "disagree": 0}, "on_each_pair's_order": {"agree": 6, "disagree": 0}, "mean_difference": 0.317, "mean_absolute_difference_as_percent_of_the_mean_size": 6.0, "mean_absolute_difference_in_changes_between_members_as_percent_of_their_mean_size": 6.5}, "PBEsol against r²SCAN": {"on_each_member's_sign": {"agree": 4, "disagree": 0}, "on_each_pair's_order": {"agree": 6, "disagree": 0}, "mean_difference": 0.705, "mean_absolute_difference_as_percent_of_the_mean_size": 13.3, "mean_absolute_difference_in_changes_between_members_as_percent_of_their_mean_size": 14.1}, "RPBE against r²SCAN": {"on_each_member's_sign": {"agree": 4, "disagree": 0}, "on_each_pair's_order": {"agree": 3, "disagree": 2, "too_close_to_tell": 1}, "mean_difference": -0.725, "mean_absolute_difference_as_percent_of_the_mean_size": 13.7, "mean_absolute_difference_in_changes_between_members_as_percent_of_their_mean_size": 13.7}, "HSE06 against r²SCAN": {"on_each_member's_sign": {"agree": 4, "disagree": 0}, "on_each_pair's_order": {"agree": 5, "disagree": 0, "too_close_to_tell": 1}, "mean_difference": -0.2, "mean_absolute_difference_as_percent_of_the_mean_size": 3.8, "mean_absolute_difference_in_changes_between_members_as_percent_of_their_mean_size": 3.1}}}]}